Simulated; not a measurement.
{"material": "amorphous Ge₃₅Sb₁₄Se₂₉Te₂₂", "family": "selector and phase-change alloys", "design": {"base": "Ge", "second": "Te", "second_percent": 22, "third": "Se", "third_percent": 29, "fourth": "Sb", "fourth_percent": 14}, "nominal_atomic_percent": {"Ge": 35.0, "Sb": 14.0, "Se": 29.0, "Te": 22.0}, "method": "One cell of this glass, which learned potentials quenched from the melt and DFT then relaxed. One cell's values scatter about the glass's. The melts were cooled under a load, which was chosen to bring six trial glasses near their measured densities. So fast a quench leaves more disorder than a real glass has, and the composition may really crystallise or unmix. VASP then calculated the cells in r²SCAN+rVV10 at one k-point, without spin. A learned potential proposes how the ions follow a strain or a field, and directions in which it slides are pinned. That can leave one cell's modulus a fifth too high. The moduli are Voigt's averages, an upper bound. Neighbours are counted within 0.4 Å of the sum of their covalent radii but not across four-membered rings, and their means are over the atoms. The mean bond length averages each kind of bond's median. The formation energy is from the elements' crystals and molecules, with no correction. The electrons' responses are plain r²SCAN's. The spectrum is of independent electrons on a finer mesh, with the empty bands raised by HSE06's shift. Tauc's line is fitted where α is 100,000 to 400,000 per cm. The index is at 1550 nm, from that spectrum alone. The index leaves out the defects' absorption, below the Tauc gap or under 0.25 eV in r²SCAN. A nearly gapless cell's index can be a fifth from the others'.", "check_against_measurements": {"summary": "Against measurements on chalcogenide films and glasses, this method's mean error, and its root-mean-square error in a change, were: density 3% low and 4% (32 cases, and 1 with no value); Young's modulus 14% low and 20% (32 cases); index 7% high and 11% (18 cases); dielectric constant κ 4% high and 24% (8 cases, and 2 with no value); Tauc gap 22% low and 29% (27 cases). Over amorphous materials of all sorts, they were 1% high and 2% for 50 bond lengths, and 1% high and 13% for 53 coordination numbers. Between like materials the Tauc gap did no better than predicting no change. There were too few cases to judge dielectric constant κ. No formation energy or thermal conductivity was compared.", "properties": {"density": {"bar": "met", "least_change_taken_as_resolved": "10%"}, "Young's modulus": {"bar": "missed, with an error in a change of 20%, against a bar of 13% and 44% for predicting no change", "least_change_taken_as_resolved": "22%"}, "refractive index": {"bar": "missed, with an error in a change of 11%, against a bar of 3.5% and 22% for predicting no change", "least_change_taken_as_resolved": "13%"}, "mean bond length": {"bar": "missed, with an error in a change of 2.7% among films, against a bar of 2% and 22% for predicting no change", "least_change_taken_as_resolved": "4%"}, "mean coordination number": {"bar": "missed, with an error in a change of 13% (15% among films), against a bar of 10% and 69% for predicting no change", "least_change_taken_as_resolved": "17%"}}, "failed": {"Tauc gap, between like materials": "an error in a change of 29%, against a bar of 9% and 24% for predicting no change"}}, "atoms_in_the_cell": {"Ge": 35, "Sb": 14, "Se": 29, "Te": 22}, "density_g_per_cm3": 5.25, "youngs_modulus_gpa": 26.372, "mean_coordination": 2.88, "mean_bond_length_angstrom": 2.618, "formation_energy_ev_per_atom": -0.049, "refractive_index": 4.163, "tauc_gap_ev": 0.708, "bulk_modulus_gpa": 22.34, "shear_modulus_gpa": 10.118, "hse06_gap_between_levels_at_gamma_ev": 0.821, "failures": ["It gave no response to a field. The electrons didn't reach self-consistency."], "structure_from_the_learned_potential": {"cubic_cell_side_angstrom": 14.238, "positions_angstrom": {"Ge": [[1.633, 2.605, 4.579], [4.008, 1.519, 11.496], [2.426, 6.112, 6.787], [1.439, 6.437, 4.551], [5.63, 9.052, 1.138], [9.847, 8.082, 9.785], [4.841, 3.456, 3.78], [10.33, 8.401, 2.633], [11.436, 6.806, 13.421], [8.051, 0.883, 7.348], [11.703, 6.825, 8.55], [7.944, 8.885, 8.445], [8.875, 11.622, 1.944], [6.945, 9.416, 4.381], [9.07, 6.014, 6.19], [3.034, 8.202, 12.44], [7.157, 0.362, 4.955], [0.151, 3.826, 0.475], [10.493, 3.023, 13.106], [12.019, 10.757, 9.092], [11.089, 2.609, 9.774], [6.17, 4.379, 1.369], [7.845, 6.114, 0.706], [7.266, 7.435, 12.884], [5.504, 3.501, 11.878], [9.618, 4.454, 4.216], [13.424, 7.872, 11.49], [1.156, 12.906, 4.164], [13.092, 0.499, 2.335], [1.441, 11.353, 12.02], [5.053, 6.719, 12.005], [13.122, 4.703, 7.257], [2.634, 6.097, 2.299], [9.579, 2.831, 7.754], [8.727, 11.085, 7.618]], "Sb": [[8.444, 13.254, 13.489], [1.017, 13.33, 10.265], [0.542, 3.255, 10.804], [5.604, 12.86, 13.998], [3.585, 11.778, 4.697], [4.699, 9.433, 7.239], [4.465, 14.15, 7.891], [12.175, 13.961, 4.787], [7.731, 0.649, 11.204], [2.869, 9.038, 0.778], [13.451, 10.664, 0.949], [8.271, 1.413, 0.9], [12.153, 6.598, 3.53], [0.166, 0.891, 12.401]], "Se": [[10.954, 2.976, 5.791], [2.559, 1.326, 13.372], [13.586, 10.21, 12.468], [6.16, 1.89, 8.388], [11.038, 11.101, 6.912], [10.328, 10.238, 10.723], [12.435, 2.679, 1.599], [12.732, 12.908, 9.828], [11.635, 4.376, 11.327], [2.104, 3.671, 2.141], [5.057, 5.863, 3.142], [5.255, 5.163, 10.187], [1.243, 0.251, 2.344], [7.161, 7.625, 6.476], [9.067, 6.662, 11.542], [3.648, 7.377, 8.354], [10.631, 0.949, 11.404], [8.731, 4.969, 8.338], [9.744, 10.341, 3.937], [13.304, 11.683, 4.014], [10.081, 5.268, 0.653], [10.85, 7.592, 6.376], [2.971, 9.99, 10.874], [8.161, 7.367, 2.772], [6.048, 9.556, 9.653], [7.746, 3.257, 12.735], [14.134, 4.487, 4.884], [0.836, 5.618, 8.465], [1.255, 6.661, 11.985]], "Te": [[12.092, 13.087, 0.503], [13.634, 6.456, 1.059], [6.889, 9.938, 13.113], [5.033, 13.42, 11.049], [5.462, 1.131, 1.063], [13.394, 2.166, 8.597], [7.313, 3.152, 4.837], [0.44, 0.173, 6.18], [3.587, 3.827, 6.254], [10.709, 9.297, 0.209], [6.823, 11.779, 5.979], [3.931, 8.845, 4.31], [14.044, 8.432, 4.573], [6.104, 11.43, 2.363], [4.126, 0.56, 5.145], [2.839, 2.273, 9.311], [9.244, 14.026, 3.193], [9.011, 13.272, 9.087], [4.234, 4.872, 13.755], [2.552, 11.359, 7.328], [2.192, 11.788, 0.272], [13.7, 8.756, 8.813]]}}, "structure_relaxed_by_dft": {"cubic_cell_side_angstrom": 14.351, "positions_angstrom": {"Ge": [[1.517, 2.712, 4.569], [3.982, 1.666, 11.566], [2.294, 6.261, 6.569], [1.888, 7.216, 4.32], [5.746, 9.016, 0.937], [10.029, 8.179, 9.843], [4.796, 3.569, 3.697], [10.565, 8.31, 2.663], [11.613, 6.712, 13.488], [7.868, 0.83, 7.615], [11.979, 6.863, 8.824], [8.127, 8.923, 8.449], [8.981, 11.624, 1.829], [7.42, 9.573, 4.349], [9.32, 5.933, 6.342], [3.183, 8.296, 12.479], [7.165, 0.446, 5.086], [0.244, 3.954, 0.378], [10.682, 2.944, 13.817], [12.134, 10.893, 9.247], [11.055, 2.542, 10.117], [6.24, 4.433, 1.343], [7.926, 6.175, 0.661], [7.513, 7.499, 12.913], [5.534, 3.601, 11.927], [9.723, 4.206, 4.452], [13.694, 7.869, 11.582], [1.114, 13.157, 4.19], [13.124, 0.471, 2.215], [1.531, 11.442, 12.09], [5.235, 6.839, 12.111], [12.989, 4.626, 7.176], [2.693, 6.243, 2.099], [9.441, 2.742, 8.13], [8.913, 11.162, 7.676]], "Sb": [[8.366, 13.449, 13.726], [0.993, 13.358, 10.289], [0.308, 3.318, 10.995], [5.529, 12.92, 14.102], [3.552, 12.064, 4.721], [4.864, 9.371, 7.154], [4.023, 0.256, 8.187], [12.218, 14.095, 4.749], [7.982, 0.885, 11.503], [2.967, 9.168, 0.681], [13.624, 10.678, 0.899], [8.101, 1.383, 1.145], [12.43, 6.471, 3.646], [0.252, 0.817, 12.457]], "Se": [[10.784, 2.645, 6.146], [2.543, 1.51, 13.472], [13.81, 10.225, 12.545], [5.962, 1.964, 8.615], [11.251, 11.187, 7.035], [10.425, 10.346, 10.836], [12.576, 2.767, 1.477], [12.763, 12.988, 10.204], [11.828, 4.143, 11.815], [2.069, 3.819, 2.16], [5.114, 5.939, 3.045], [5.338, 5.305, 10.257], [1.167, 0.357, 2.318], [7.506, 7.663, 6.416], [9.325, 6.694, 11.595], [3.542, 7.448, 8.225], [10.635, 0.798, 11.691], [8.723, 4.988, 8.474], [9.859, 10.306, 3.929], [13.421, 11.865, 3.958], [10.197, 5.234, 0.69], [11.217, 7.416, 6.507], [3.056, 10.084, 10.905], [8.369, 7.299, 2.745], [6.129, 9.544, 9.55], [7.777, 3.286, 12.729], [13.869, 4.109, 4.89], [0.686, 5.664, 8.203], [1.445, 6.707, 11.987]], "Te": [[12.238, 13.118, 0.364], [13.787, 6.483, 1.075], [7.093, 10.01, 13.097], [4.714, 13.576, 11.167], [5.257, 0.961, 1.209], [13.312, 2.208, 8.77], [7.221, 3.264, 4.957], [0.295, 0.219, 6.229], [3.522, 3.995, 6.149], [10.914, 9.234, 0.209], [7.183, 11.859, 5.878], [3.705, 9.073, 4.104], [14.068, 8.616, 4.453], [6.179, 11.33, 2.282], [4.191, 0.54, 5.368], [2.726, 2.747, 9.508], [9.256, 14.037, 3.149], [8.766, 13.248, 9.234], [4.315, 4.957, 13.834], [2.825, 11.442, 7.366], [2.188, 11.984, 0.231], [13.856, 8.916, 8.944]]}}, "run_times": ["melt and quench on a learned NEP in LAMMPS, and an anneal on PET-MAD-S 1.6, 6 runs (100 atoms): 872 to 1,223 s each on 4 vCPUs (AMD EPYC).", "r²SCAN+rVV10 relaxation in VASP, 6 runs (100 atoms): 451 to 1,133 s each on 16 vCPUs (AMD EPYC, Intel Xeon).", "r²SCAN response to a field in VASP, 3 runs (100 atoms): 1,713 to 2,525 s each on 16 vCPUs (AMD EPYC).", "r²SCAN+rVV10 force constants in VASP, 3 runs (100 atoms): 399 to 647 s each on 16 vCPUs (AMD EPYC, Intel Xeon).", "r²SCAN+rVV10 elastic constants in VASP, 6 runs (100 atoms): 739 to 1,333 s each on 16 vCPUs (AMD EPYC, Intel Xeon).", "HSE06 levels in VASP, 4 runs (100 atoms): 139 to 258 s each on 16 vCPUs (AMD EPYC, Intel Xeon).", "r²SCAN optical spectrum in VASP, 4 runs (100 atoms): 590 to 1,070 s each on 16 vCPUs (AMD EPYC).", "r²SCAN response to a field in VASP, with no result: 3,435 s on 16 vCPUs (Intel Xeon)."]}